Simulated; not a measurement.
{"formula": "Au2ZnGa", "space_group": "P4/mmm", "property": "Mössbauer parameters", "of": {"nucleus": "197Au"}, "method": {"name": "r²SCAN", "program": "dft", "known_error": "Those of linear gold(I) were 11 to 38% too small, and those of square-planar gold(III) up to 1.9 mm/s off, most of all where the measured one is near zero."}, "notes": ["Spin–orbit coupling is left out, which can move the gradients at and beside Au. In our tests it moved some heavy elements' by next to nothing, and Bi's in Bi₂Se₃ by over half."], "caution": "The crystal's structure or ground state is in some doubt; see the notes after the results.", "structure": {"cell": {"a": 3.388, "c": 5.743}, "sites": [["Au", "2g", 0, 0, 0.2446], ["Zn", "1c", 0.5, 0.5, 0], ["Ga", "1d", 0.5, 0.5, 0.5]], "relaxed_in": "r²SCAN", "starting_structure": "a calculated one from the Alexandria database"}, "values": {"sites": {"Au": {"isomer_shift_mm_per_s": null, "quadrupole_splitting_mm_per_s": -1.73, "Vzz_1e21_V_per_m2": -16.4, "asymmetry": 0, "Vzz_axis": "along c (towards a neighbouring Au)"}}}, "ground_state": {"method": "r²SCAN", "program": "dft", "energy_above_hull_meV_per_atom": 109, "magnetic_order": "none"}, "notes_on_the_results": {"notes": ["The parameters are for atoms at rest. Velocities are for the γ ray of 77.3 keV. The splitting has the sign of eQVzz, for the ground level's tabulated quadrupole moment Q of +547 mb (Stone, IAEA, INDC(NDS)-0833, 2021).", "At Au the isomer shift comes out as +2.30 mm/s.", "By Löwdin's projections in the DFT code, Au's d orbitals hold 9.70 electrons, and dxy + dx²−y² − (dxz + dyz)/2 − dz² is 0.00, with z along the axis of Vzz. These counts move charge from anions to cations, so they compare only between sites with like neighbours, and to about 0.03 electron. A positive imbalance makes Vzz more positive, but uneven p orbitals, which aren't counted, often outweigh it.", "The isomer shift is against a source in Pt, from the density at the nucleus by a straight line that is fitted to the measured shifts of 12 sites. It misses those by nearly a fifth of their range, so the shift isn't given as a value.", "The remaining notes are on the crystal's structure and ground state.", "The crystal's relaxation moved far from the starting structure.", "Another structure of this formula, one built by analogy with a form of MgAu₂Ga, in space group P6_3/mmc, lies 22 meV per atom below the crystal."]}, "run_times": {"this_property": ["r²SCAN single point with electric field gradients (4 atoms, 14,812 k-points): 43 s on 4 vCPUs (Intel Xeon).", "r²SCAN single point with electric field gradients on a coarser k-mesh as a check (4 atoms, 5,780 k-points): 40 s on 4 vCPUs (Intel Xeon).", "r²SCAN single point (4 atoms, 3,136 k-points): 24 s on 4 vCPUs (Intel Xeon).", "Together these used 7.1 vCPU-minutes."]}}